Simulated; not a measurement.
{"formula": "MnNiGe", "space_group": "P-62m", "property": "optical response and colour of a metal", "method": {"name": "r²SCAN", "program": "dft", "known_error": "In our tests on 21 metals, its reflectance near 633 nm missed the measured one by 4 percentage points in the median, but by 19 to 28 in copper, TiN and AuAl₂, and in an earlier test by 38 in VN."}, "notes": ["The spectrum is that of independent particles, without local fields or spin–orbit coupling. The free electrons' damping isn't calculated, but taken as 0.1 eV. The transitions between bands are smeared by 0.1 eV, and their lifetimes, which would smooth peaks and dips, are left out.", "A reflectance is a flat surface's at normal incidence, and the colour is that of its mirror reflection in daylight. They and ε are means over polarisations. The film is free-standing and has that mean ε, and the sunlight is AM1.5G. The sphere is far smaller than the wavelength, and a value for a range is a mean over photon energy.", "These are the figures of the magnetic order that is given, and can change much with that order. The plasma energy and colour can be far off if the moments are false.", "The lowest plasmon is taken as the first energy at which ε₁ rises through zero with an ε₂ under 2, or under 5 if that zero is sharp. The strongest peak of energy loss can lie far higher. Over 8 eV ε₁ often grazes zero, so the plasmon can be many eV wide, and another zero could have counted. Its energy hasn't been tested against measurement.", "The remaining notes are on the crystal's structure and ground state.", "r²SCAN can give a metal moments that are too large, or that the real one lacks, and can choose the wrong order.", "r²SCAN's large moments on Mn made several metals' volumes over 5% too large in our tests."], "caution": "The crystal's structure or ground state is in some doubt; see the notes after the results.", "structure": {"cell": {"a": 6.125, "c": 3.67}, "sites": [["Mn", "3f", 0.4251, 0, 0], ["Ni", "3g", 0.7527, 0, 0.5], ["Ge", "1a", 0, 0, 0], ["Ge", "2d", "1/3", "2/3", 0.5]], "relaxed_in": "r²SCAN", "starting_structure": "a calculated one from the Alexandria database"}, "values": {"unscreened_plasma_energy_of_free_electrons_eV": 3.54, "least_unscreened_plasma_energy_over_polarisations_eV": 3.41, "polarisation_of_plasmon_and_onset": "none, as they are those of the mean ε", "lowest_plasmon_eV": 17.99, "interband_onset_eV": null, "reflectance_percent": {"450 nm": 49, "550 nm": 49, "633 nm": 50, "650 nm": 51}, "permittivity_at_633_nm": {"ε1": 2.8, "ε2": 18}, "interband_ε2": {"0.5 eV": 40, "0.75 eV": 29, "1 eV": 36, "1.25 eV": 27, "1.5 eV": 22, "2 eV": 18, "3 eV": 13, "5 eV": 8.0}, "colour_CIELAB": {"L*": 75, "a*": 1, "b*": 0, "C*": 1}, "sunlight_absorbed_by_an_opaque_piece_percent": 46, "daylight_through_a_10_nm_film_percent": 25, "width_of_hyperbolic_range_eV": 0.0, "absorption_of_a_small_sphere_in_water_um2_per_um3": {"400 to 700 nm": 15, "700 to 1350 nm": 5.4}, "mean_interband_ε2_from_800_to_2500_nm": 30}, "ground_state": {"method": "r²SCAN", "program": "dft", "energy_above_hull_meV_per_atom": 0, "magnetic_order": "ferromagnetic", "kind_of_order_is_decided_in_this_method": false}, "notes_on_the_results": {"notes": ["The free electrons' plasma energy is 3.54 eV (3.4 across c and 3.8 along c). The mean ε₁ first rises through zero at 0.75 eV, but with an ε₂ of 32 that is too damped to count as a plasmon. The lowest zero that is sharp, or has little loss, is the plasmon at 17.99 eV.", "The mean ε₂ of the transitions between bands is already over 1 at 0.3 eV, the lowest energy that is looked at, so no onset is given. A clear window, in which it stays under 1 just above the plasmon, is looked for only where the plasmon lies under 5 eV.", "At 633 nm, by axis, ε is 4.7 + 21i across c and −0.91 + 14i along c. Depending on the polarisation, it reflects 51% across c and 49% along c, a contrast of 2 points.", "The absorption of a small sphere of it in water has no strong, clear peak between 0.5 and 5 eV, but rises to 51 μm² per μm³ by 5 eV. The sphere's plasmon needs ε₁ near −3.5 and a small ε₂.", "From 0.69 eV to 2.08 eV, ε₁ is negative for one polarisation and positive for another, and that is the widest of several such stretches. But to count as hyperbolic it has to be larger in size than ε₂ in both, and no such range is 0.05 eV wide. Within that stretch it comes nearest at 1.68 eV, where ε is 6.3 + 21i across c and −5.2 + 17i along c.", "The remaining notes are on the crystal's structure and ground state.", "The magnetic order is undecided, since the lowest states are too close to rank with confidence."]}, "run_times": {"this_property": ["r²SCAN single point with independent-particle optics (9 atoms, 1,024 k-points, 145 bands, k·p interpolation between the k-points, spin-polarised): 2.6 min on 4 vCPUs (AMD EPYC)."]}}